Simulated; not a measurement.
{"formula": "ZnZrN2", "space_group": "P3m1", "property": "point defect", "of": {"defect": "Tm on Zn's site"}, "method": {"name": "HSE06 supercell at one k-point, with the atoms held where r²SCAN left them after a search in PBEsol, and corrected for its size, with the 4f electrons of Tm held in the core, as many as Tm³⁺ has", "program": "VASP 6.6.1, with our DFT code for the band gap and the permittivities, and pydefect 0.10.1 for the correction", "known_error": "This sort of defect wasn't checked systematically, but donors' levels deeper than 0.1 eV were 0.3 eV from measured ones on average, and anion vacancies' 0.5 eV; any level at which the 4f shell of Tm gains or loses an electron is missing, and so is any charge that needs one."}, "notes": ["Charges from +1 to −1 were calculated, in a supercell of 72 atoms whose images lie 9.8 Å apart. There, at one mean-value k-point, away from Γ, VASP relaxed ten defect structures with PBEsol, and then, with r²SCAN, the best at each charge that the defect held. A relaxation stops, often at its first step in the second functional, once it is predicted to gain under 4 meV more in the first or 8 meV in the second, and that gain is counted. One that runs out of steps may have up to 50 meV left. The size correction (after Kumagai and Oba) uses a static permittivity of 14 to 48 by axis.", "Only the nearest neighbours are listed, so longer bonds may be left out.", "The remaining notes are on the crystal's structure and ground state.", "The gap in r²SCAN is typically 20 to 30% too narrow, by our tests."], "caution": "Some of these results are doubtful; see the notes after them.", "structure": {"cell": {"a": 3.279, "c": 5.274}, "sites": [["Zn", "1a", 0, 0, 0], ["Zr", "1b", "1/3", "2/3", 0.4479], ["N", "1a", 0, 0, 0.6332], ["N", "1c", "2/3", "1/3", 0.1898]], "relaxed_in": "r²SCAN", "starting_structure": "a calculated one from the Materials Project"}, "values": {"host_band_gap_eV": 3.21, "stable_charges": [1, 0], "further_charges_may_be_stable": true, "transition_levels": [{"charges": "+1/0", "above_valence_band_eV": null, "below_conduction_band_eV": null}]}, "ground_state": {"method": "r²SCAN", "program": "our DFT code", "energy_above_hull_meV_per_atom": 0, "magnetic_order": "none"}, "notes_on_the_results": {"notes": ["VASP then ran HSE06 on two of the defect's structures and on the perfect cell, with the atoms held. Those are the states that were stable in r²SCAN or might become so, and the hybrid hasn't tested any other charge. The valence-band top is the perfect cell's highest level, moved by r²SCAN's step from its k-point to the true top, and the gap of 3.2 eV is HSE06's by our DFT code.", "As the Fermi level rises through the gap, the defect's charge goes from +1 to 0. (+1/0) isn't settled: at a charge of 0, the study in r²SCAN, with self-interaction taken out, traps its electron, and the hybrid binds it less than that study does, and by under 0.6 eV if at all, on a structure from that study. It isn't known whether the defect can turn negative.", "Counting from the valence-band top, the study from r²SCAN's energies, in the same gap, has (+1/0) at 2.88 eV. That study's energy at a charge of 0 isn't plain r²SCAN's, whose self-interaction tends to spread a carrier. The trapped electron's energy is taken from its orbital, as calculated in the same structure without that carrier. Not all of that study's levels are settled.", "At a charge of +1, it has 4 N at 2.10 to 2.20 Å, where Zn had 4 N at 1.93 to 2.14 Å.", "With self-interaction taken out, the study in r²SCAN traps an electron 0.33 eV from the conduction-band bottom, at a charge of 0. Methods can differ by half an eV or more on such a carrier, even on one structure.", "The 4f electrons of Tm are held in the core, so any band edge, level or trapping that they would bring is left out. At a charge of −1 the extra electrons spread widely from each of the search's usual starting structures that settled in PBEsol, whose conduction band lies too low. So four distorted starting structures were relaxed again at a k-point where that band lies 0.21 eV higher. None gave a settled structure with those electrons localised in the gap. A DX centre isn't ruled out.", "These further numbers aren't settled. A state at a charge of 0 isn't counted, since a carrier is bound less than in r²SCAN with its self-interaction taken out. If it is counted, then by HSE06's own states, at +1 and 0, (+1/0) lies 0.20 eV below the conduction-band bottom.", "No starting structure put a second electron into the first one's distortion, so a state with two may lie lower than any here, which would deepen its level or add one.", "HSE06 often makes so wide a gap too narrow, by a few tenths of an eV or, in the widest, by over 2 eV, so levels may lie further from one edge or both than is given, and one just inside the true gap may be missed."]}, "run_times": {"this_property": ["Our DFT code, r²SCAN single point (4 atoms, 240 k-points): 5 s on 4 vCPUs (AMD EPYC).", "Our DFT code, HSE06 single point with band energies, 2 runs (4 atoms, 240 k-points): 15 s (bands at 1 k-point) and 16 s (bands at 2 k-points) on 16 vCPUs (AMD EPYC).", "Our DFT code, r²SCAN single point with band energies (4 atoms, 450 k-points, bands at 4 k-points): 5 s on 4 vCPUs (AMD EPYC).", "Our DFT code, r²SCAN DFPT Γ-point phonons, permittivity and Born charges with their ground state (4 atoms, 240 k-points, further k-points of its own for the field's response): 20 s on 4 vCPUs (AMD EPYC).", "pydefect, finite-size charge corrections, 14 runs: 2 to 4 s each on 4 vCPUs (AMD EPYC), summing to 42 s.", "Its runs, timed or not, include those on the perfect crystal, and the semilocal search for the defect's structures."]}}